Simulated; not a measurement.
{"formula": "KNaThF6", "space_group": "P-3", "property": "surface energy and band edges", "of": {"face": "(0 1 -1 1)", "termination": "F, with KF2 at 0.55 Å beneath it as cut"}, "method": {"name": "r²SCAN on a slab, with HSE06 for the band edges that are marked so", "program": "dft", "known_error": "In our tests on ten faces, ionisation energies were on average 0.4 eV off in HSE06 and 0.8 in r²SCAN, and up to 1.1 and 1.7 too low (MgO), and seven faces' affinities 0.3 and 0.4 eV off on average, and up to 0.9 and 1.2; the surface energy is untested."}, "notes": ["The band edges are the crystal's own, and leave out the face's states in the gap.", "The cut breaks 10.0 K–F (2.67 to 2.85 Å), 6.7 Th–F (2.43 to 2.44 Å) and 3.3 Na–F (2.26 Å) bonds per nm², for the two new faces together.", "The slab is bare and stoichiometric. A learned potential (PET-OMat) chose its cut and starting positions, from which r²SCAN relaxed it, with its middle held. A reconstruction may have been missed.", "The remaining notes are on the crystal's structure and ground state.", "The gap of a halide in r²SCAN is typically 25 to 35% too narrow, by our tests.", "With spin–orbit coupling a gap in r²SCAN is usually too narrow, so it needn't be nearer the real one than the gap without."], "caution": "Some of these results are doubtful; see the notes after them.", "structure": {"cell": {"a": 6.288, "c": 7.864}, "sites": [["K", "2d", "1/3", "2/3", 0.1096], ["Na", "2c", 0, 0, 0.2657], ["Th", "2d", "1/3", "2/3", 0.6234], ["F", "6g", 0.0774, 0.3875, 0.4011], ["F", "6g", 0.1052, 0.381, 0.8247]], "relaxed_in": "r²SCAN", "starting_structure": "a measured one from the Crystallography Open Database", "slab": {"atoms": 90, "thickness_A": 22.4, "surface_cell": {"a": 6.29, "b": 10.07, "gamma": 108.2}}}, "values": {"surface_energy_J_per_m2": 0.49, "ionisation_energy_eV": 8.96, "electron_affinity_eV": 1.5, "ionisation_energy_hse06_eV": 10.04, "electron_affinity_hse06_eV": 0.74, "gap_at_face_eV": 7.06, "filled_surface_states_above_valence_top_eV": 0.4, "tensile_surface_stress_averaged_over_directions_N_per_m": 0.1, "outer_atoms_move_out_from_slab_middle_A": {"F": 0.86}}, "ground_state": {"method": "r²SCAN", "program": "dft", "energy_above_hull_meV_per_atom": 0, "magnetic_order": "none"}, "notes_on_the_results": {"notes": ["Relaxing moves F atoms by up to 1.8 Å, so the values are of a face that has rearranged, and may no longer end as it was cut.", "The gap is wider than any in our tests, so the band edges may be off by more than in those.", "The values leave out spin–orbit coupling, which takes the crystal's gap from 7.45 to 7.34 eV, and can move both band edges."]}, "run_times": {"this_property": ["The learned potential PET-OMat, first guess at the structure, which DFT may not use (18 atoms): 6 s on 4 vCPUs (AMD EPYC).", "The learned potential PET-OMat, screening and relaxations of candidate slabs, 3 runs (at most 128 atoms): from 86 s (1 face) to 10 min (13 faces) on 16 vCPUs (AMD EPYC), summing to 13 min.", "r²SCAN relaxation in a fixed cell, 8 runs (cell with vacuum): from 15 s (36 atoms, 9 k-points, 5 steps) to 55 s (90 atoms, 6 k-points, 5 steps) on 16 vCPUs, summing to 3.8 min.", "r²SCAN single point, 7 runs: from 15 s (18 atoms, 4×4×4 k-mesh) to 39 s (36 atoms, 4 k-points, cell with vacuum) on 4 vCPUs (Intel Xeon), summing to 3.3 min.", "r²SCAN single point, 8 runs (cell with vacuum): from 12 s (54 atoms, 16 k-points) to 43 s (54 atoms, 12 k-points) on 16 vCPUs, summing to 3.3 min.", "r²SCAN single point with band energies, 4 runs (cell with vacuum): from 22 s (54 atoms, 16 k-points, bands at 8 k-points) to 84 s (90 atoms, 8 k-points, bands at 17 k-points) on 16 vCPUs (Intel Xeon), summing to 3.8 min.", "r²SCAN single point with band energies, 2 runs (18 atoms, bands at 1 k-point): 12 s (18 k-points) and 13 s (24 k-points) on 4 vCPUs (Intel Xeon).", "HSE06 single point with band energies (18 atoms, 18 k-points, bands at 1 k-point): 14 s on 16 vCPUs (Intel Xeon).", "HSE06 single point, 4 runs (4 k-points, cell with vacuum): from 13 s (36 atoms) to 69 s (54 atoms) on 16 vCPUs, summing to 2.7 min.", "Together these used 7.5 vCPU-hours.", "These runs were for 4 cuts of its faces together."]}}